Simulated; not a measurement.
{"formula": "Y3Al5O12", "space_group": "Ia-3d", "property": "a dopant's or impurity's charge states, levels and formation energy", "of": {"defect": "interstitial Cr"}, "series": ["Guests between the atoms in Y3Al5O12 (Ia-3d)", "Cr between the atoms in different crystals"], "results": {"r²SCAN": {"method": {"name": "r²SCAN supercell at one k-point, searched from several starting structures in PBEsol, with more supplied afterwards, corrected for its size, and set against HSE06's band edges", "program": "VASP 6.6.1 for the supercells and the alignment of the band edges, and our DFT code for the host's permittivities, gap in HSE06 and competing phases, with our own scripts for the search, the relaxations and the size correction", "known_error": "As it's run here, against 10 measured levels of interstitials (all in Si or Ge), this method was 0.08 eV off on average, or 7% of the gap (18% at worst), where guessing mid-gap is 27% off. Any that it didn't find in the gap (2) count as at its edge. That passed our mark. The tests of the method as it's run here weren't blind: the calculation, and our rules for which values count, were refined after results on those cases had been seen, though nothing was fitted to them. Formation energies were checked only for 8 interstitial 3d metals in Si, and were 0.43 eV (16%) from measured ones on average, and mostly too low.", "formation_energies": "They are VASP's, all lowered by 0.12 eV, which is our DFT code's difference from it on single points at a charge of +3, each with its own elements. That is because VASP's PAW files here are lighter."}, "values": {"host_band_gap_in_HSE06_eV": 6.25, "stable_charges": [4, 3, 2, 1, 0], "further_charges_may_be_stable": true, "transition_levels": [{"charges": "+4/+3", "above_valence_band_eV": 1.24, "below_conduction_band_eV": 5.02}, {"charges": "+3/+2", "above_valence_band_eV": 3.73, "below_conduction_band_eV": 2.53}, {"charges": "+2/+1", "above_valence_band_eV": 4.52, "below_conduction_band_eV": 1.73}, {"charges": "+1/0", "above_valence_band_eV": 5.96, "below_conduction_band_eV": 0.3}], "formation_energy_with_fermi_level_at_valence_band_top_eV": {"+6": -7.22, "+5": -7.76, "+4": -7.77, "+3": -6.54, "+2": -2.81, "+1": 1.71, "0": 7.67}, "formation_energy_with_fermi_level_in_mid_gap_eV": 2.84, "growth_for_these_energies": {"favours_the_defect": "most", "chemical_potentials_from_elements_at_0_K_eV": {"Cr": 0.0}, "in_equilibrium_with": ["elemental Cr"]}, "unpaired_electrons": {"+4": 2, "+3": 3, "+2": 4, "+1": 5, "0": 4}, "capture_of_a_carrier": {"charge_before": 2, "captures": "hole", "zero_phonon_line_eV": 3.73, "relaxation_energy_eV": 1.9, "mean_phonon_energy_meV": null, "huang_rhys_factor": null, "classical_barrier_to_nonradiative_capture_eV": null, "emission_peak_if_radiative_eV": 1.83, "emission_width_at_300_K_eV": null}}, "bader_charges": {"method": "Bader's partition of r²SCAN's density in our DFT code, on VASP's structures and spins, in units of e. They are usually much smaller than formal charges.", "by_the_cell's_charge": {"+4": {"guest": 2.14, "nearest_neighbours": [{"element": "O", "count": 6, "mean_charge": -1.44, "in_the_perfect_crystal": -1.64}]}, "+3": {"guest": 1.89, "nearest_neighbours": [{"element": "O", "count": 6, "mean_charge": -1.52, "in_the_perfect_crystal": -1.64}]}, "+2": {"guest": 1.36, "nearest_neighbours": [{"element": "O", "count": 4, "mean_charge": -1.55, "in_the_perfect_crystal": -1.64}]}, "+1": {"guest": 0.84, "nearest_neighbours": [{"element": "O", "count": 3, "mean_charge": -1.56, "in_the_perfect_crystal": -1.64}]}, "0": {"guest": 0.42, "nearest_neighbours": [{"element": "O", "count": 2, "mean_charge": -1.62, "in_the_perfect_crystal": -1.64}]}}}, "second_code": {"method": "Our DFT code repeated the stable states in r²SCAN as single points on VASP's structures and spins, with its own PAW files and its own energies of the elements. It then searched each for a lower electronic state, with the spin free and the atoms held. The structures, the band edges, any change in a larger supercell and any hydrogen-like estimate are taken from the first calculation, so those aren't checked.", "levels_above_valence_band": {"(+4/+3)": {"VASP_eV": 1.24, "dft_eV": 1.24, "difference_as_percent_of_the_gap": 0.0}, "(+3/+2)": {"VASP_eV": 3.73, "dft_eV": 3.77, "difference_as_percent_of_the_gap": 0.8}, "(+2/+1)": {"VASP_eV": 4.52, "dft_eV": 4.54, "difference_as_percent_of_the_gap": 0.3}, "(+1/0)": {"VASP_eV": 5.96, "dft_eV": 5.97, "difference_as_percent_of_the_gap": 0.2}}, "formation_energy_from_the_elements_in_mid_gap": {"VASP_eV": 2.97, "dft_eV": 2.84, "difference_as_percent": -4.2}, "search_by_charge": {"+4": "It found no state more than 0.05 eV lower.", "+3": "It found no state more than 0.05 eV lower.", "+2": "It found no state more than 0.05 eV lower.", "+1": "It found no state more than 0.05 eV lower.", "0": "It found no state more than 0.05 eV lower."}}}, "HSE06": {"method": {"name": "HSE06 supercell at one k-point, with the atoms relaxed from where r²SCAN left them after a search in PBEsol, and also from where the other hybrid did, and from the structures that were supplied afterwards, and corrected for its size", "program": "Our DFT code, after the semilocal runs in VASP 6.6.1, with our own scripts for the search, the relaxations and the size correction", "known_error": "As it's run here, against 9 measured levels of interstitials (all in Si or Ge), this method was 0.13 eV off on average, or 12% of the gap (28% at worst), where guessing mid-gap is 26% off. Any that it didn't find in the gap (2) count as at its edge. That missed our pass mark, since it lacked over a fifth of the levels. It gave no value for 1 more. The tests of the method as it's run here weren't blind: the calculation, and our rules for which values count, were refined after results on those cases had been seen, though nothing was fitted to them."}, "values": {"host_band_gap_eV": 6.28, "stable_charges": [4, 3, 2, 1, 0], "further_charges_may_be_stable": true, "transition_levels": [{"charges": "+4/+3", "above_valence_band_eV": 0.76, "below_conduction_band_eV": 5.52}, {"charges": "+3/+2", "above_valence_band_eV": 3.56, "below_conduction_band_eV": 2.72}, {"charges": "+2/+1", "above_valence_band_eV": 4.61, "below_conduction_band_eV": 1.67}, {"charges": "+1/0", "above_valence_band_eV": 6.11, "below_conduction_band_eV": 0.17}], "capture_of_a_carrier": {"charge_before": 2, "captures": "hole", "zero_phonon_line_eV": 3.56, "relaxation_energy_eV": 2.1, "mean_phonon_energy_meV": null, "huang_rhys_factor": null, "classical_barrier_to_nonradiative_capture_eV": null, "emission_peak_if_radiative_eV": 1.46, "emission_width_at_300_K_eV": null}}}, "DD-RSH-CAM": {"method": {"name": "DD-RSH-CAM supercell at one k-point, with the atoms relaxed from where r²SCAN left them after a search in PBEsol, and from the structures that were supplied afterwards, and corrected for its size", "program": "Our DFT code, after the semilocal runs in VASP 6.6.1, with our own scripts for the search, the relaxations and the size correction", "known_error": "As it's run here, against 9 measured levels of interstitials (all in Si or Ge), this method was 0.23 eV off on average, or 20% of the gap (54% at worst), and mostly too high, where guessing mid-gap is 26% off. Any that it didn't find in the gap (2) count as at its edge. That missed our pass mark, since it lacked over a fifth of the levels. It gave no value for 1 more. The tests of the method as it's run here weren't blind: the calculation, and our rules for which values count, were refined after results on those cases had been seen, though nothing was fitted to them."}, "values": {"host_band_gap_eV": 8.08, "stable_charges": [4, 3, 2, 1, 0], "further_charges_may_be_stable": true, "transition_levels": [{"charges": "+4/+3", "above_valence_band_eV": 1.11, "below_conduction_band_eV": 6.97}, {"charges": "+3/+2", "above_valence_band_eV": 4.82, "below_conduction_band_eV": 3.26}, {"charges": "+2/+1", "above_valence_band_eV": 6.09, "below_conduction_band_eV": 1.99}, {"charges": "+1/0", "above_valence_band_eV": 7.74, "below_conduction_band_eV": 0.34}], "capture_of_a_carrier": {"charge_before": 2, "captures": "hole", "zero_phonon_line_eV": 4.82, "relaxation_energy_eV": 2.6, "mean_phonon_energy_meV": null, "huang_rhys_factor": null, "classical_barrier_to_nonradiative_capture_eV": null, "emission_peak_if_radiative_eV": 2.22, "emission_width_at_300_K_eV": null}}}}, "agreement": "The functionals r²SCAN, HSE06 and DD-RSH-CAM agree that this defect can turn positive (a donor level), and that it is stable at a charge of +4, +3, +2, +1 and 0. A level counts here however deep it is, and needn't dope the crystal. Further charges may be stable in each. Of the levels that can be compared, (+4/+3) differs most: r²SCAN, HSE06 and DD-RSH-CAM put it 20%, 12% and 14% of the way up their gaps, and differ by 8% of the gap. These results aren't independent: they share the structures that were supplied, the hybrids otherwise start from r²SCAN's structures and spins, or from each other's, and try no other charge, and r²SCAN takes HSE06's band edges.", "formation_energy_from_the_elements_in_mid_gap": {"about": "The guest comes from its element at 0 K, and any atom that it replaces returns to its own, so no compound limits their chemical potentials. The Fermi level is in the middle of HSE06's gap, and each method has its own lowest charge there. The elements have r²SCAN's structures and magnetic orders in each method, but for weak moments and moves worth under 0.05 eV, and any change that r²SCAN found in a larger supercell is added in each. Unless it's noted otherwise, the r²SCAN and rev-vdW-DF2 values are VASP's, shifted by our DFT code's difference from it on single points in r²SCAN. The HSE06 value comes from the same code and supercells as its levels, with no dispersion forces. The rev-vdW-DF2 value comes from single points in VASP on r²SCAN's structures and spins, at each charge within 0.5 eV of the lowest in r²SCAN. HSE06's and rev-vdW-DF2's formation energies haven't been checked against measurements. HSE06's value rests on elemental Cr, and a hybrid is poorly suited to a magnetic metal.", "r²SCAN": {"program": "VASP, shifted towards our DFT code", "charge": 3, "energy_eV": 2.84}, "HSE06": {"program": "our DFT code", "charge": 3, "energy_eV": 2.56, "by_charge_with_fermi_level_at_valence_band_top_eV": {"+4": -7.62, "+3": -6.86, "+2": -3.3, "+1": 1.31, "0": 7.42}}, "rev-vdW-DF2": {"program": "VASP, shifted towards our DFT code", "charge": 3, "energy_eV": 3.71}, "agreement": {"on_the_sign": "they agree", "spread_eV": 1.15, "spread_as_percent_of_the_mean_size": 38}}, "explaining_quantities": {"about": "These are for the first supercell, and the charges that came out stable, except those whose energy is only an estimate. Each functional relaxes from the last one's structure, and stops once it's predicted to gain under 8 meV more (16 in r²SCAN, after its first step), so distances may be a few hundredths of an Å off its own minimum, or still the last one's. One k-point can split bonds that should be equal, by as much as 6% for a soft centre in a narrow gap, and so a splitting of that size doesn't show a real distortion. A guest's move off its site may be false too. Orbitals are Kohn–Sham ones at the supercell's one k-point, which misses the band edges, and count from that functional's own valence-band top with no correction for the cell's charge, so they aren't transition levels. The nearest atoms needn't all be bonded.", "host_band_edges_on_r²SCAN's_structure_with_the_mean_potentials_aligned": {"r²SCAN": {"valence_band_top_eV": 0.0, "conduction_band_bottom_eV": 5.12}, "HSE06": {"valence_band_top_eV": -0.83, "conduction_band_bottom_eV": 5.42}}, "host_static_permittivity_in_r²SCAN_principal_values": [11.2, 11.2, 11.2], "r²SCAN": {"moments_and_shares": "within VASP's atomic spheres", "by_charge": {"+4": {"nearest_atoms_Å": {"O": [1.88, 1.88, 1.9, 1.91, 1.93, 2.02]}, "largest_move_of_a_host_atom_Å": 2.74, "the_cell's_moment_μB": 2, "moment_on_the_guest_μB": 1.86, "highest_filled_orbital": {"eV": 0.57, "percent_on_the_guest": 65}, "lowest_empty_orbital": {"eV": 1.48, "percent_on_the_guest": 76}}, "+3": {"nearest_atoms_Å": {"O": [1.94, 1.96, 1.98, 1.99, 2.0, 2.02]}, "largest_move_of_a_host_atom_Å": 2.73, "the_cell's_moment_μB": 3, "moment_on_the_guest_μB": 2.63, "highest_filled_orbital": {"eV": 1.67, "percent_on_the_guest": 78}, "lowest_empty_orbital": {"eV": 5.18, "percent_on_the_guest": 60}}, "+2": {"nearest_atoms_Å": {"O": [1.88, 1.96, 2.0, 2.04]}, "largest_move_of_a_host_atom_Å": 1.49, "the_cell's_moment_μB": 4, "moment_on_the_guest_μB": 3.19, "highest_filled_orbital": {"eV": 2.9, "percent_on_the_guest": 74}, "lowest_empty_orbital": {"eV": 4.54, "percent_on_the_guest": 70}}, "+1": {"nearest_atoms_Å": {"O": [1.91, 1.95, 2.11], "Al": [2.42]}, "largest_move_of_a_host_atom_Å": 1.28, "the_cell's_moment_μB": 5, "moment_on_the_guest_μB": 3.58, "highest_filled_orbital": {"eV": 3.54, "percent_on_the_guest": 70}, "lowest_empty_orbital": {"eV": 5.32, "percent_on_the_guest": 5}}, "0": {"nearest_atoms_Å": {"O": [1.88, 1.91, 2.35], "Al": [2.4]}, "largest_move_of_a_host_atom_Å": 0.6, "the_cell's_moment_μB": 4, "moment_on_the_guest_μB": 2.98, "highest_filled_orbital": {"eV": 4.61, "percent_on_the_guest": 50}, "lowest_empty_orbital": {"eV": 5.39, "percent_on_the_guest": 1}}}}, "HSE06": {"moments_and_shares": "Hirshfeld's and Voronoi's, in our DFT code", "by_charge": {"+4": {"nearest_atoms_Å": {"O": [1.86, 1.87, 1.88, 1.9, 1.92, 2.01]}, "largest_move_of_a_host_atom_Å": 2.74, "the_cell's_moment_μB": 2, "moment_on_the_guest_μB": 1.87, "highest_filled_orbital": {"eV": -0.02, "percent_on_the_guest": 30}, "lowest_empty_orbital": {"eV": 2.97, "percent_on_the_guest": 73}}, "+3": {"nearest_atoms_Å": {"O": [1.94, 1.96, 1.98, 1.99, 1.99, 2.02]}, "largest_move_of_a_host_atom_Å": 2.74, "the_cell's_moment_μB": 3, "moment_on_the_guest_μB": 2.73, "highest_filled_orbital": {"eV": 1.04, "percent_on_the_guest": 63}, "lowest_empty_orbital": {"eV": 6.48, "percent_on_the_guest": 10}}, "+2": {"nearest_atoms_Å": {"O": [1.88, 1.96, 2.01, 2.04]}, "largest_move_of_a_host_atom_Å": 1.49, "the_cell's_moment_μB": 4, "moment_on_the_guest_μB": 3.42, "highest_filled_orbital": {"eV": 2.6, "percent_on_the_guest": 66}, "lowest_empty_orbital": {"eV": 6.2, "percent_on_the_guest": 43}}, "+1": {"nearest_atoms_Å": {"O": [1.91, 1.95, 2.12], "Al": [2.45]}, "largest_move_of_a_host_atom_Å": 1.29, "the_cell's_moment_μB": 5, "moment_on_the_guest_μB": 4.0, "highest_filled_orbital": {"eV": 3.84, "percent_on_the_guest": 64}, "lowest_empty_orbital": {"eV": 6.52, "percent_on_the_guest": 3}}, "0": {"nearest_atoms_Å": {"O": [1.88, 1.9, 2.38], "Al": [2.4]}, "largest_move_of_a_host_atom_Å": 0.6, "the_cell's_moment_μB": 4, "moment_on_the_guest_μB": 3.33, "highest_filled_orbital": {"eV": 5.21, "percent_on_the_guest": 48}, "lowest_empty_orbital": {"eV": 6.58, "percent_on_the_guest": 1}}}}, "DD-RSH-CAM": {"moments_and_shares": "Hirshfeld's and Voronoi's, in our DFT code", "by_charge": {"+4": {"nearest_atoms_Å": {"O": [1.86, 1.86, 1.87, 1.89, 1.93, 2.01]}, "largest_move_of_a_host_atom_Å": 2.75, "the_cell's_moment_μB": 2, "moment_on_the_guest_μB": 1.92, "highest_filled_orbital": {"eV": -0.14, "percent_on_the_guest": 0}, "lowest_empty_orbital": {"eV": 5.21, "percent_on_the_guest": 76}}, "+3": {"nearest_atoms_Å": {"O": [1.95, 1.97, 1.98, 1.98, 2.0, 2.02]}, "largest_move_of_a_host_atom_Å": 2.74, "the_cell's_moment_μB": 3, "moment_on_the_guest_μB": 2.78, "highest_filled_orbital": {"eV": 0.07, "percent_on_the_guest": 22}, "lowest_empty_orbital": {"eV": 8.33, "percent_on_the_guest": 1}}, "+2": {"nearest_atoms_Å": {"O": [1.9, 1.97, 2.02, 2.05]}, "largest_move_of_a_host_atom_Å": 1.5, "the_cell's_moment_μB": 4, "moment_on_the_guest_μB": 3.52, "highest_filled_orbital": {"eV": 2.06, "percent_on_the_guest": 59}, "lowest_empty_orbital": {"eV": 8.27, "percent_on_the_guest": 6}}, "+1": {"nearest_atoms_Å": {"O": [1.92, 1.98, 2.15], "Al": [2.44]}, "largest_move_of_a_host_atom_Å": 1.3, "the_cell's_moment_μB": 5, "moment_on_the_guest_μB": 4.15, "highest_filled_orbital": {"eV": 4.17, "percent_on_the_guest": 65}, "lowest_empty_orbital": {"eV": 8.36, "percent_on_the_guest": 1}}, "0": {"nearest_atoms_Å": {"O": [1.88, 1.89, 2.39], "Al": [2.42]}, "largest_move_of_a_host_atom_Å": 0.62, "the_cell's_moment_μB": 4, "moment_on_the_guest_μB": 3.6, "highest_filled_orbital": {"eV": 6.29, "percent_on_the_guest": 39}, "lowest_empty_orbital": {"eV": 8.41, "percent_on_the_guest": 1}}}}}, "structure": {"host": {"relaxed_in": "r²SCAN", "relaxed_by": "our DFT code", "cell": {"a": 12.01}, "sites": [["Y", "24c", 0.125, 0, 0.25], ["Al", "16a", 0, 0, 0], ["Al", "24d", 0.375, 0, 0.25], ["O", "96h", 0.0307, 0.0504, 0.649]], "starting_structure": "a measured one from the Crystallography Open Database"}, "defect_in_r²SCAN": {"supercell_vectors_Å": [[6.005, 6.005, -6.005], [6.005, 6.005, 6.005], [6.005, -6.005, -6.005]], "the_16_nearest_atoms_from_the_guest_by_charge_Å": {"+4": [["O", 0.63, 0.39, 1.72], ["O", -0.25, -1.78, 0.54], ["O", -1.77, 0.6, 0.35], ["O", 0.32, 1.75, -0.7], ["O", -0.56, -0.4, -1.8], ["O", 1.97, -0.21, -0.38], ["Al", 2.05, 1.82, -0.66], ["Y", -2.95, 0.02, -1.5], ["Al", -2.96, -0.02, 1.51], ["Al", -1.44, -3.01, -0.03], ["Al", 0.09, 1.54, 2.99], ["Y", -1.4, 3.06, -0.02], ["Y", 0.12, -1.49, 3.02], ["Al", 0.11, -1.51, -3.03], ["Y", -0.02, 1.53, -3.09], ["Y", 1.58, -3.11, 0.0]], "+3": [["O", -1.8, 0.63, 0.38], ["O", -0.26, -1.84, 0.63], ["O", 0.32, 1.81, -0.74], ["O", 0.71, 0.38, 1.82], ["O", -0.62, -0.39, -1.86], ["O", 1.98, -0.19, -0.38], ["Al", 2.03, 1.82, -0.66], ["Y", -2.93, 0.03, -1.47], ["Al", -1.44, -3.0, 0.0], ["Y", -1.38, 3.03, 0.0], ["Al", -2.97, 0.0, 1.52], ["Y", 0.12, -1.47, 3.01], ["Al", 0.11, 1.52, 3.01], ["Al", 0.09, -1.51, -3.02], ["Y", -0.04, 1.52, -3.06], ["Y", 1.55, -3.09, 0.04]], "+2": [["O", -1.82, 0.5, 0.04], ["O", 0.8, -1.76, 0.34], ["O", 0.64, -0.49, -1.84], ["O", 0.46, 0.81, 1.81], ["Al", 0.01, -2.15, -1.34], ["Al", 1.12, 2.19, 0.82], ["O", -0.16, 2.73, -0.28], ["O", 2.28, 1.5, -0.32], ["Al", 1.13, -0.96, 2.44], ["Y", 2.71, -0.91, -0.69], ["Al", -2.05, 2.17, -0.65], ["O", -1.71, -2.17, -1.37], ["Y", -2.0, 0.6, 2.34], ["O", -0.68, -1.26, 2.87], ["O", -1.32, 1.74, -2.42], ["Y", 1.08, 2.16, -2.19]], "+1": [["O", -1.71, 0.8, -0.27], ["O", 0.95, -1.66, -0.37], ["O", 0.67, 1.2, 1.6], ["Al", 0.09, -1.48, -1.92], ["O", 0.9, 0.03, -2.37], ["Al", 1.32, -0.59, 2.18], ["O", -0.52, -0.95, 2.52], ["Al", 1.25, 2.44, 0.44], ["Y", -1.91, 0.93, 2.01], ["Y", 2.8, -0.58, -1.07], ["O", -0.01, 3.0, -0.66], ["O", -1.55, -1.94, -1.84], ["O", 2.45, 1.81, -0.68], ["Al", -1.86, 2.46, -1.02], ["O", 2.97, -0.27, 1.35], ["Al", -1.75, -2.1, 1.92]], "0": [["O", -1.48, 1.01, -0.55], ["O", 1.09, -1.56, 0.08], ["O", -1.19, -0.61, 1.93], ["Al", -0.12, -1.97, 1.36], ["O", 0.19, 1.88, 1.54], ["Al", -1.67, -0.28, -1.81], ["Y", 1.84, 1.68, -0.29], ["Al", -1.73, 1.41, 1.29], ["O", -0.4, -1.4, -2.44], ["Al", 1.44, -1.78, -1.77], ["O", 2.08, 0.07, -2.07], ["O", 2.68, 0.67, 1.6], ["Al", 1.39, 1.24, 2.7], ["O", -1.29, -3.05, 0.66], ["O", 0.81, 2.53, -2.13], ["O", -2.86, -1.43, -1.19]]}}}, "notes": {"on all the methods": ["Charges from +6 to 0 were calculated, in a supercell of 80 atoms whose images lie 10.4 Å apart. There, at one mean-value k-point, away from Γ, VASP relaxed 156 defect structures with PBEsol, and then, with r²SCAN, the best at each charge that the defect held. A relaxation stops, often at its first step in the second functional, once it is predicted to gain under 4 meV more in the first or 8 meV in the second (16 after its first step), and that gain is counted. One that runs out of steps may have up to 50 meV left. The size correction (after Kumagai and Oba) uses a static permittivity of 11.2. Of the structures in PBEsol, 84 began from random places, at charges of +6, +5, +4, +3, +2, +1 and 0, and one of these came to no usable end. Where PBEsol left other forms near the best there, the lowest few were relaxed in r²SCAN too. Last, 13 in PBEsol began from the best structure of a nearby charge. That stage, with its finds carried to nearby charges, lowered the first supercell's own state by 0.12 eV at +5. After all that, three more structures were supplied, since other runs of ours suggested a lower state or a further stable charge. At +4 and +3 there were two that we had reached by relaxations, at this charge or others, from a starting structure with the guest in a host atom's place and that atom beside it. At 0 there was one that we had reached by relaxations, at this charge or others, in a further search of spins on some of the structures that this study had found in PBEsol. Each was relaxed in r²SCAN in the first supercell. That lowered r²SCAN's own state by 0.24 eV at +4, 0.24 eV at +3 and 0.10 eV at 0. Each form that we had reached so was also tried in PBEsol at any nearby charge where it seemed promising, and only the best were supplied.", "With r²SCAN, VASP also ran the states that are stable or nearly so in a larger supercell, of 160 atoms whose images lie 12.0 Å apart, but not every run there finished and came to rest. So they all keep the first cell's energies.", "But for what was supplied, only its likeliest places and some random ones were calculated, so a lower one may have been missed.", "A guest that takes a host atom's site, and leaves that atom between the others, can count as this defect too, but the search often misses such forms. The values aren't compared with those of the two as separate defects, which may cost less.", "At a charge of +4 and +3 it has in effect taken one Al's site in the first supercell, so the atom without a site is the host's.", "Only the nearest neighbours are listed, so longer bonds may be left out.", "Every value leaves out spin–orbit coupling, which in r²SCAN hardly changes the host's gap.", "The host was relaxed with its symmetry kept. On a coarser k-mesh that both codes took, VASP's gap with the supercell's PAW files differs from our DFT code's in HSE06 by +0.012 eV (+0.2%).", "DD-RSH-CAM's share of exact exchange comes from the electronic permittivity in r²SCAN, and wasn't made self-consistent. Fitted to the screening in the random-phase approximation on r²SCAN's bands, its inverse range is 1.45 Å⁻¹.", "The search can still miss a lower structure. In 91 settled defects of a random sample, twelve further random starting structures at each charge that they held lowered the least energy at some Fermi level by over 0.1 eV in 11, in r²SCAN's first supercell. The median of those falls was 0.4 eV (17% of the gap), and the largest 1.9 eV. Counting unstable charges too, 27 of 424 states fell by over 0.1 eV. This record's values include no such further random structures.", "At a charge of +5, the stage with random starts replaced the search's earlier state, for a gain of under 0.5 eV. That earlier state didn't go on to any larger supercell or hybrid, where it could be the lower. ", "To scale any error here, 0.1 eV is 1.6% of this crystal's gap in HSE06. The tests and other runs of ours that the methods' notes cite mostly used earlier builds of the programs."], "on r²SCAN": ["Aligned by the mean electrostatic potential, HSE06's valence-band top lies 0.83 eV below r²SCAN's, and its conduction-band bottom 0.31 eV above r²SCAN's, whose gap is 5.12 eV with the supercell's settings. Unless it is said below, a deep level stays put while those edges move, so its depth changes by that edge's shift.", "At a charge of +4, with two unpaired electrons and 92% of the atoms' spin on one Cr, it has 6 O at 1.88 to 2.02 Å, and one Al atom has moved 2.7 Å away from it. At a charge of +3, with three unpaired electrons and 97% of the atoms' spin on one Cr, it has 6 O at 1.94 to 2.02 Å, and one Al atom has moved 2.7 Å away from it. At a charge of +2, with four unpaired electrons and 93% of the atoms' spin on one Cr, it has 4 O at 1.88 to 2.04 Å, and one Al atom has moved 1.5 Å away from it. At a charge of +1, with five unpaired electrons and 89% of the atoms' spin on one Cr, it has 3 O at 1.91 to 2.11 Å, and one Al atom has moved 1.3 Å away from it. At a charge of 0, with four unpaired electrons and 90% of the atoms' spin on one Cr, it has 2 O at 1.88 to 1.91 Å.", "At a charge of +6 it or the atoms near it can rearrange, but the best such structure that was found misses being stable by 0.55 eV where it comes nearest: it has 4 O at 1.66 to 1.87 Å, and one Al atom has moved 1.6 Å away from it.", "At a charge of +2 the defect can capture a hole from the valence-band top, which frees 3.73 eV. The atoms then rearrange, by 25.9 amu^½ Å in mass-weighted distance, and give 1.90 eV to phonons, so the emission peaks at 1.83 eV. Of that relaxation, 0.61 eV is the correction for the cell's size, mostly for the ions' polarisation beyond it. The motion and its forces are only those within the cell. An atom moves by 1.5 Å or more, even to the nearest copy of the final structure. Any error in HSE06's gap passes into these energies. So this capture's relaxation may include a step from one well to another, which one pair of parabolas doesn't describe, and no phonon energy, Huang–Rhys factor, barrier or width is given. This isn't the light of a transition within Cr's own d or f shells, which wasn't calculated. The hole is taken from its band's edge, though by this method it first traps itself in this crystal, by 0.66 eV, which would lower the zero-phonon line by as much. In our tests of an earlier version of this method in GaN, emission peaks were 0.15 to 0.9 eV too low, or 4 to 26% of its gap.", "At a charge of +4 at least one starting structure didn't settle, or moved atoms too far out for this cell, and is left out. Where Cr has a partly filled d or f shell, its levels are less sure, since r²SCAN misplaces such a shell. No run was made at a negative charge, since the search stops where PBEsol shows no level of the defect's own for more electrons, so such a state isn't ruled out.", "With the Fermi level less than 2.18 eV above the valence-band top its energy is below zero, so it would form until it had pushed the Fermi level back.", "The size correction reaches 6.8 eV, so the energy at a charge of +6, +5, +4 and +3 is less sure. HSE06 often makes so wide a gap too narrow, by a few tenths of an eV or, in the widest, by over 2 eV, so levels may lie further from one edge or both than is given, and one just inside the true gap may be missed. The edges' error also passes into the formation energies of charged states, and of those with a shallow or localised carrier.", "The chemical potentials rest on energies at 0 K in r²SCAN, by our DFT code, of the elements, the host and any competing phases, each relaxed within its symmetry and searched for lower magnetic states in small cells. Those phases were picked from lists of known and predicted crystals by earlier calculations and learned potentials' estimates, so one may have been missed. Unmeasured cells that seem to be only the host with a little of the guest weren't counted."], "on HSE06": ["Our DFT code then relaxed the perfect cell and twelve of the defect's structures in HSE06, on the same lattice. The perfect cell's atoms moved by up to 0.01 Å, which gained 0.02 eV, and the defect's structures were given the same moves beforehand. The valence-band top and the gap of 6.28 eV are HSE06's by our DFT code for the crystal's own cell, whose atoms were relaxed likewise, but on a k-mesh and with its symmetry kept. That widened the gap by 0.03 eV.", "At each structure's end our DFT code searched for a lower electronic state, with the net spin free. The atoms were held in that search, so it can miss a state that is lower only once they have moved. For the states that count it found none more than 0.03 eV lower.", "At a charge of 0 the defect was also relaxed from the structure and spin that it has in DD-RSH-CAM, which gave no clearly lower state that it holds tightly. Last, this hybrid relaxed the defect straight from each supplied structure. At +4, +3 and 0 that gave the state that counts, whose gain on relaxing is from there.", "As the Fermi level rises through the gap, the defect's charge goes from +4 to +3, then +2, then +1, then 0. (+4/+3) lies 0.76 eV above the valence-band top and 5.52 eV below the conduction-band bottom. (+3/+2) lies 3.56 eV above the valence-band top and 2.72 eV below the conduction-band bottom. (+2/+1) lies 4.61 eV above the valence-band top and 1.67 eV below the conduction-band bottom. (+1/0) lies 6.11 eV above the valence-band top and 0.17 eV below the conduction-band bottom. No negative state was found to be stable in the gap.", "Counting from the valence-band top, the study from r²SCAN's energies, in HSE06's gap of 6.25 eV on r²SCAN's structure, has (+4/+3) at 1.24 eV; (+3/+2) at 3.73 eV; (+2/+1) at 4.52 eV; (+1/0) at 5.96 eV.", "At a charge of +4, with two unpaired electrons and 93% of the atoms' spin on one Cr, it has 6 O at 1.86 to 2.01 Å, and one Al atom has moved 2.7 Å away from it. At a charge of +3, with three unpaired electrons and 91% of the atoms' spin on one Cr, it has 6 O at 1.94 to 2.02 Å, and one Al atom has moved 2.7 Å away from it. At a charge of +2, with four unpaired electrons and 85% of the atoms' spin on one Cr, it has 4 O at 1.88 to 2.04 Å, and one Al atom has moved 1.5 Å away from it. At a charge of +1, with five unpaired electrons and 80% of the atoms' spin on one Cr, it has 3 O at 1.91 to 2.12 Å, and one Al atom has moved 1.3 Å away from it. At a charge of 0, with four unpaired electrons and 83% of the atoms' spin on one Cr, it has 2 O at 1.89 Å.", "The defect's own relaxation in HSE06 gained 0.21 eV at +6, 0.11 eV at +5, 0.03 eV at +4, 0.02 eV at +3, 0.02 eV at +2, 0.02 eV at +1 and 0.03 eV at 0.", "At a charge of +2 the defect can capture a hole from the valence-band top, which frees 3.56 eV. The atoms then rearrange, by 26.0 amu^½ Å in mass-weighted distance, and give 2.10 eV to phonons, so the emission peaks at 1.46 eV. Of that relaxation, 0.62 eV is the correction for the cell's size, mostly for the ions' polarisation beyond it. The motion and its forces are only those within the cell. An atom moves by 1.5 Å or more, even to the nearest copy of the final structure. Any error in HSE06's gap passes into these energies. So this capture's relaxation may include a step from one well to another, which one pair of parabolas doesn't describe, and no phonon energy, Huang–Rhys factor, barrier or width is given. This isn't the light of a transition within Cr's own d or f shells, which wasn't calculated. This hybrid's light, as it's calculated here, wasn't checked against measurement.", "At a charge of +4 at least one starting structure didn't settle, or moved atoms too far out for this cell, and is left out. Where Cr has a partly filled d or f shell, its levels are less sure, since its starting structures and spins come mostly from semilocal functionals, and a hybrid too can misplace such a shell. No run was made at a negative charge, since the search stops where PBEsol shows no level of the defect's own for more electrons, so such a state isn't ruled out.", "HSE06 often makes so wide a gap too narrow, by a few tenths of an eV or, in the widest, by over 2 eV, so levels may lie further from one edge or both than is given, and one just inside the true gap may be missed."], "on DD-RSH-CAM": ["Our DFT code then relaxed the perfect cell and eleven of the defect's structures in DD-RSH-CAM, on the same lattice. The perfect cell's atoms moved by up to 0.02 Å, which gained 0.08 eV, and the defect's structures were given the same moves beforehand. The valence-band top and the gap of 8.08 eV are DD-RSH-CAM's by our DFT code for the crystal's own cell, whose atoms were relaxed likewise, but on a k-mesh and with its symmetry kept. That widened the gap by 0.01 eV. DD-RSH-CAM's share of exact exchange falls from 100% at short range to 29% at long range, which is the inverse of the crystal's electronic permittivity, and is half way between at 0.3 Å.", "At each structure's end our DFT code searched for a lower electronic state, with the net spin free. The atoms were held in that search, so it can miss a state that is lower only once they have moved. For the states that count it found none more than 0.03 eV lower.", "Last, this hybrid relaxed the defect straight from each supplied structure. At +4, +3 and 0 that gave the state that counts, whose gain on relaxing is from there.", "As the Fermi level rises through the gap, the defect's charge goes from +4 to +3, then +2, then +1, then 0. (+4/+3) lies 1.11 eV above the valence-band top and 6.97 eV below the conduction-band bottom. (+3/+2) lies 4.82 eV above the valence-band top and 3.26 eV below the conduction-band bottom. (+2/+1) lies 6.09 eV above the valence-band top and 1.99 eV below the conduction-band bottom. (+1/0) lies 7.74 eV above the valence-band top and 0.34 eV below the conduction-band bottom. No negative state was found to be stable in the gap.", "Counting from the valence-band top, the study from r²SCAN's energies, in HSE06's gap of 6.3 eV, has (+4/+3) at 1.24 eV; (+3/+2) at 3.73 eV; (+2/+1) at 4.52 eV; (+1/0) at 5.96 eV. That puts (+4/+3) 5.02 eV, (+3/+2) 2.53 eV, (+2/+1) 1.73 eV and (+1/0) 0.30 eV below HSE06's conduction-band bottom.", "At a charge of +4, with two unpaired electrons and 95% of the atoms' spin on one Cr, it has 6 O at 1.86 to 2.01 Å, and one Al atom has moved 2.7 Å away from it. At a charge of +3, with three unpaired electrons and 93% of the atoms' spin on one Cr, it has 6 O at 1.95 to 2.02 Å, and one Al atom has moved 2.7 Å away from it. At a charge of +2, with four unpaired electrons and 88% of the atoms' spin on one Cr, it has 4 O at 1.90 to 2.05 Å, and one Al atom has moved 1.5 Å away from it. At a charge of +1, with five unpaired electrons and 83% of the atoms' spin on one Cr, it has 3 O at 1.92 to 2.15 Å, and one Al atom has moved 1.3 Å away from it. At a charge of 0, with four unpaired electrons and 84% of the atoms' spin on one Cr, it has 2 O at 1.89 Å.", "The defect's own relaxation in DD-RSH-CAM gained 0.63 eV at +6, 0.31 eV at +5, 0.12 eV at +4, 0.10 eV at +3, 0.09 eV at +2, 0.10 eV at +1 and 0.13 eV at 0.", "At a charge of +2 the defect can capture a hole from the valence-band top, which frees 4.82 eV. The atoms then rearrange, by 26.2 amu^½ Å in mass-weighted distance, and give 2.60 eV to phonons, so the emission peaks at 2.22 eV. Of that relaxation, 0.62 eV is the correction for the cell's size, mostly for the ions' polarisation beyond it. The motion and its forces are only those within the cell. An atom moves by 1.5 Å or more, even to the nearest copy of the final structure. Any error in DD-RSH-CAM's gap passes into these energies. So this capture's relaxation may include a step from one well to another, which one pair of parabolas doesn't describe, and no phonon energy, Huang–Rhys factor, barrier or width is given. This isn't the light of a transition within Cr's own d or f shells, which wasn't calculated. This hybrid's light, as it's calculated here, wasn't checked against measurement.", "At a charge of +4 at least one starting structure didn't settle, or moved atoms too far out for this cell, and is left out. Where Cr has a partly filled d or f shell, its levels are less sure, since its starting structures and spins come mostly from semilocal functionals, and a hybrid too can misplace such a shell. No run was made at a negative charge, since the search stops where PBEsol shows no level of the defect's own for more electrons, so such a state isn't ruled out.", "In our tests on oxides of Zn, Cd or main-group metals, DD-RSH-CAM's gap was usually wider than the measured one, in nine of them by 0.7 eV on average. So this gap may be too wide, and levels may lie nearer one edge or both than is given."]}, "run_times": ["HSE06 single point, with a search for lower states, in our DFT code (80 atoms): 205 s on 8 vCPUs (AMD EPYC).", "HSE06 relaxation, with a search for lower states, in our DFT code, 10 runs (80 to 81 atoms): 130 to 2,146 s each on 8 vCPUs (AMD EPYC, Intel Xeon).", "HSE06 band edges of the host in our DFT code (80 atoms): 66 s on 16 vCPUs (AMD EPYC).", "HSE06 relaxation of the host's own cell in our DFT code (80 atoms): 94 s on 8 vCPUs (AMD EPYC).", "HSE06 band edges of the host in our DFT code (80 atoms): 434 s on 8 vCPUs (Intel Xeon).", "DD-RSH-CAM single point, with a search for lower states, in our DFT code (80 atoms): 325 s on 8 vCPUs (AMD EPYC).", "DD-RSH-CAM relaxation, with a search for lower states, in our DFT code, 9 runs (80 to 81 atoms): 237 to 3,734 s each on 8 vCPUs (AMD EPYC, Intel Xeon).", "DD-RSH-CAM band edges of the host in our DFT code (80 atoms): 80 s on 16 vCPUs (AMD EPYC).", "DD-RSH-CAM relaxation of the host's own cell in our DFT code (80 atoms): 570 s on 8 vCPUs (Intel Xeon).", "DD-RSH-CAM band edges of the host in our DFT code (80 atoms): 540 s on 8 vCPUs (Intel Xeon).", "HSE06 relaxation, with a search for lower states, in our DFT code, 4 runs (81 atoms): 24 to 34 s each on one H100.", "HSE06 single point, with a search for lower states, in our DFT code (81 atoms): 17 s on one H100.", "DD-RSH-CAM relaxation, with a search for lower states, in our DFT code, 4 runs (81 atoms): 32 to 66 s each on one H100.", "DD-RSH-CAM single point, with a search for lower states, in our DFT code (81 atoms): 28 s on one H100.", "HSE06 single point of a reference in our DFT code (2 atoms): 29 s on 8 vCPUs (AMD EPYC).", "r²SCAN single point, with a search for lower states, in our DFT code, 6 runs (80 to 81 atoms): 51 to 176 s each on 8 vCPUs (AMD EPYC 9755, Intel Xeon).", "r²SCAN single point of a reference in our DFT code (2 atoms): 8 s on 8 vCPUs (AMD EPYC)."]}